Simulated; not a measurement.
{"formula": "LaPd8", "space_group": "I4/mmm", "property": "Bader charges", "method": {"name": "r²SCAN, with Bader's analysis of the density", "program": "our DFT code", "known_error": "In our tests on over 100 crystals, our DFT code's and VASP's mean charges of an element differed by 0.01 e in the median, and by about 0.3 e at most, in perchlorates, where our DFT code's match a calculation with all the electrons."}, "notes": ["Sites are numbered by element in the order of the structure's list, and are given only where an element's atoms differ by 0.05 e or more.", "A Bader charge is not an oxidation state: in a salt it's usually smaller, and in an alloy it also counts how the atoms share the space.", "Our own script averages the atoms' charges, and gives any maximum of the density on a bond between two like atoms of a non-metal or metalloid to those atoms.", "Electrons between the atoms, as in an electride, count as an atom's unless the density has a maximum there."], "structure": {"cell": {"a": 8.586, "c": 4.032}, "sites": [["La", "2a", 0, 0, 0], ["Pd", "8h", 0.3265, 0.3265, 0], ["Pd", "8i", 0.3393, 0, 0]], "relaxed_in": "r²SCAN", "starting_structure": "a calculated one from the Alexandria database"}, "values": {"mean_charges_e": {"La": 1.45, "Pd": -0.18}, "charges_of_unlike_sites_e": {"Pd1": -0.23, "Pd2": -0.13}, "mean_basin_volumes_Å3": {"La": 17.4, "Pd": 16.4}}, "ground_state": {"method": "r²SCAN", "program": "our DFT code", "energy_above_hull_meV_per_atom": 49, "magnetic_order": "none"}, "run_times": {"this_property": ["Our DFT code, r²SCAN single point with Bader charges (9 atoms, 648 k-points): 28 s on 4 vCPUs (AMD EPYC)."]}}